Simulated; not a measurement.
{"material": "amorphous Hf₀.₆La₀.₄O₁.₅₄N₀.₁₇ on GaN", "family": "amorphous insulators on GaN and silicon carbide", "design": {"channel": "GaN", "host": "Hf", "guest": "La", "share": 0.4, "nitrogen": 0.1}, "what": "one periodic stack of amorphous Hf₀.₆La₀.₄O₁.₅₄N₀.₁₇ and GaN(0001), with two interfaces", "formula": "Ga120Hf22La15H18N127O65", "method": "Quenched from the melt with the learned potential PET-MAD, and partly relaxed in r²SCAN with the channel's inner planes held. The barriers use this stack's line-up, HSE06 edges for the channel, and dielectric-dependent PBE0 edges for the vibrating glass. The channel is two mirrored halves, whose backs are capped with hydrogen and face each other across a gap.", "check_against_measurements": {"summary": "Barriers for holes were compared with 18 photoemission values from three groups, mostly of simple oxides on GaN. A change of insulator within one group's values was 0.63 eV off, against 1.03 eV for predicting no change, but among the metal oxides alone it was hardly better than predicting no change. Barriers for electrons failed the same check (1.6 eV off, no better than no change), and oxynitrides, the interface's own dipole and the other properties are unchecked.", "properties": {"barrier for holes": {"bar": "missed, with an error in a change of 0.63 eV, where 0.5 was allowed and predicting no change gives 1.03", "least_change_taken_as_resolved": "0.65 eV"}}, "failed": {"barrier for electrons": "an error in a change of 1.63 eV, against a bar of 0.50 and 1.60 for predicting no change"}}, "known_limit": "Against 12 measured cases on GaN and SiC, ten of this method's conduction edges were within about 0.8 eV, as often high as low. MgO's was about 3 eV too low, and that of an oxide of Al and Ti 1.5 eV too high. So a change in the barrier for electrons between insulators was no better than predicting none.", "caveats": ["By our own rule, a cell is partly crystallised if its cations' strongest Bragg peak is over half a perfect crystal's. Glassy ones have 0.15 to 0.4 of it, and some lie between.", "The hybrid's gaps of these glasses can miss those of real films by about 2 eV either way. Silica's is 9.9 eV against a measured 8.9 (Afanas'ev and Stesmans, 2000), and MgO's barriers on GaN are 2.3 eV for holes and 0.1 for electrons, against a measured 1.2 and 2.8 (Supardan and colleagues, 2019)."], "against_photoemission": "This very pair wasn't compared. In the check's HfO₂ on GaN, the barrier for holes is 0.31 eV above the median of 2 series of measurements (whose values span 1.3 eV). Nitrogen moves the valence edge, and this design may miss by another amount.", "quench_ps": 13.8, "partly_crystallised": false, "strongest_bragg_peak_of_the_cations": 0.263, "barriers_ev": {"electrons": 1.785, "holes": -0.098}, "r2scan_gap_at_one_k_point_ev": 1.75, "largest_force_left_ev_angstrom": 0.084, "structure_from_learned_potential": {"lattice_angstrom": [[9.567, 5.524, 0.0], [-9.567, 5.524, 0.0], [0.0, 0.0, 45.84]], "sites_fractional": [["Ga", 0.9933, 0.4969, 0.6113], ["Ga", 0.1665, 0.835, 0.6126], ["Ga", 0.0014, 0.0056, 0.6119], ["Ga", 0.1648, 0.3339, 0.6115], ["Ga", 0.3313, 0.6646, 0.6043], ["Ga", 0.329, 0.168, 0.6113], ["Ga", 0.4997, 0.4991, 0.6138], ["Ga", 0.6659, 0.8318, 0.6139], ["Ga", 0.4953, 0.9962, 0.6129], ["Ga", 0.6551, 0.3227, 0.6093], ["Ga", 0.8261, 0.6622, 0.6096], ["Ga", 0.8319, 0.1691, 0.6133], ["N", 0.1635, 0.6662, 0.5983], ["N", 0.331, 0.0004, 0.5982], ["N", 0.1648, 0.1676, 0.5971], ["N", 0.334, 0.4995, 0.5977], ["N", 0.4994, 0.8325, 0.5984], ["N", 0.4932, 0.3334, 0.5971], ["N", 0.6622, 0.6665, 0.5977], ["N", 0.8314, 0.0002, 0.5995], ["N", 0.6625, 0.1585, 0.5975], ["N", 0.8255, 0.4944, 0.5976], ["N", 0.9974, 0.8333, 0.5987], ["N", 0.9979, 0.3335, 0.5974], ["Ga", 0.1646, 0.6667, 0.5546], ["Ga", 0.3334, 0.0004, 0.5556], ["Ga", 0.1665, 0.1665, 0.555], ["Ga", 0.3338, 0.4979, 0.5546], ["Ga", 0.5024, 0.8355, 0.5549], ["Ga", 0.4988, 0.3336, 0.555], ["Ga", 0.6654, 0.6667, 0.5554], ["Ga", 0.8332, 0.0003, 0.5562], ["Ga", 0.6668, 0.1653, 0.5553], ["Ga", 0.8322, 0.4991, 0.5549], ["Ga", 0.9999, 0.834, 0.5556], ["Ga", 0.9994, 0.3327, 0.5553], ["N", 0.0, 0.5, 0.5415], ["N", 0.1667, 0.8333, 0.5415], ["N", 0.0, 0.0, 0.5415], ["N", 0.1667, 0.3333, 0.5415], ["N", 0.3333, 0.6667, 0.5415], ["N", 0.3333, 0.1667, 0.5415], ["N", 0.5, 0.5, 0.5415], ["N", 0.6667, 0.8333, 0.5415], ["N", 0.5, 0.0, 0.5415], ["N", 0.6667, 0.3333, 0.5415], ["N", 0.8333, 0.6667, 0.5415], ["N", 0.8333, 0.1667, 0.5415], ["Ga", 0.0, 0.5, 0.4988], ["Ga", 0.1667, 0.8333, 0.4988], ["Ga", 0.0, 0.0, 0.4988], ["Ga", 0.1667, 0.3333, 0.4988], ["Ga", 0.3333, 0.6667, 0.4988], ["Ga", 0.3333, 0.1667, 0.4988], ["Ga", 0.5, 0.5, 0.4988], ["Ga", 0.6667, 0.8333, 0.4988], ["Ga", 0.5, 0.0, 0.4988], ["Ga", 0.6667, 0.3333, 0.4988], ["Ga", 0.8333, 0.6667, 0.4988], ["Ga", 0.8333, 0.1667, 0.4988], ["N", 0.1667, 0.6667, 0.4848], ["N", 0.3333, 1.0, 0.4848], ["N", 0.1667, 0.1667, 0.4848], ["N", 0.3333, 0.5, 0.4848], ["N", 0.5, 0.8333, 0.4848], ["N", 0.5, 0.3333, 0.4848], ["N", 0.6667, 0.6667, 0.4848], ["N", 0.8333, 1.0, 0.4848], ["N", 0.6667, 0.1667, 0.4848], ["N", 0.8333, 0.5, 0.4848], ["N", 0.0, 0.8333, 0.4848], ["N", 1.0, 0.3333, 0.4848], ["Ga", 0.1667, 0.6667, 0.4421], ["Ga", 0.3333, 1.0, 0.4421], ["Ga", 0.1667, 0.1667, 0.4421], ["Ga", 0.3333, 0.5, 0.4421], ["Ga", 0.5, 0.8333, 0.4421], ["Ga", 0.5, 0.3333, 0.4421], ["Ga", 0.6667, 0.6667, 0.4421], ["Ga", 0.8333, 1.0, 0.4421], ["Ga", 0.6667, 0.1667, 0.4421], ["Ga", 0.8333, 0.5, 0.4421], ["Ga", 0.0, 0.8333, 0.4421], ["Ga", 1.0, 0.3333, 0.4421], ["N", 0.0, 0.5, 0.4281], ["N", 0.1667, 0.8333, 0.4281], ["N", 0.0, 0.0, 0.4281], ["N", 0.1667, 0.3333, 0.4281], ["N", 0.3333, 0.6667, 0.4281], ["N", 0.3333, 0.1667, 0.4281], ["N", 0.5, 0.5, 0.4281], ["N", 0.6667, 0.8333, 0.4281], ["N", 0.5, 0.0, 0.4281], ["N", 0.6667, 0.3333, 0.4281], ["N", 0.8333, 0.6667, 0.4281], ["N", 0.8333, 0.1667, 0.4281], ["Ga", 0.0, 0.5, 0.3855], ["Ga", 0.1667, 0.8333, 0.3855], ["Ga", 0.0, 0.0, 0.3855], ["Ga", 0.1667, 0.3333, 0.3855], ["Ga", 0.3333, 0.6667, 0.3855], ["Ga", 0.3333, 0.1667, 0.3855], ["Ga", 0.5, 0.5, 0.3855], ["Ga", 0.6667, 0.8333, 0.3855], ["Ga", 0.5, 0.0, 0.3855], ["Ga", 0.6667, 0.3333, 0.3855], ["Ga", 0.8333, 0.6667, 0.3855], ["Ga", 0.8333, 0.1667, 0.3855], ["N", 0.1667, 0.6667, 0.3715], ["N", 0.3333, 1.0, 0.3715], ["N", 0.1667, 0.1667, 0.3715], ["N", 0.3333, 0.5, 0.3715], ["N", 0.5, 0.8333, 0.3715], ["N", 0.5, 0.3333, 0.3715], ["N", 0.6667, 0.6667, 0.3715], ["N", 0.8333, 1.0, 0.3715], ["N", 0.6667, 0.1667, 0.3715], ["N", 0.8333, 0.5, 0.3715], ["N", 0.0, 0.8333, 0.3715], ["N", 1.0, 0.3333, 0.3715], ["H", 0.3333, 1.0, 0.3492], ["H", 0.1667, 0.1667, 0.3492], ["H", 0.3333, 0.5, 0.3492], ["H", 0.5, 0.8333, 0.3492], ["H", 0.6667, 0.6667, 0.3492], ["H", 0.6667, 0.1667, 0.3492], ["H", 0.8333, 0.5, 0.3492], ["H", 0.0, 0.8333, 0.3492], ["H", 1.0, 0.3333, 0.3492], ["Ga", 0.9972, 0.4967, 0.0016], ["Ga", 0.1588, 0.8273, 0.0031], ["Ga", 0.998, 0.9967, 0.9991], ["Ga", 0.1641, 0.33, 0.001], ["Ga", 0.3327, 0.6779, 0.0003], ["Ga", 0.3242, 0.1535, 0.0004], ["Ga", 0.4989, 0.5035, 0.9994], ["Ga", 0.6662, 0.8371, 0.0021], ["Ga", 0.4983, 0.0004, 0.0012], ["Ga", 0.6634, 0.3343, 0.0007], ["Ga", 0.8332, 0.6671, 0.9976], ["Ga", 0.8343, 0.1665, 0.9994], ["N", 0.1616, 0.662, 0.0155], ["N", 0.3299, 0.9932, 0.0154], ["N", 0.1645, 0.1635, 0.0143], ["N", 0.3327, 0.5045, 0.0124], ["N", 0.501, 0.8367, 0.0153], ["N", 0.4925, 0.3312, 0.0121], ["N", 0.6659, 0.6668, 0.0132], ["N", 0.8339, 0.0021, 0.0141], ["N", 0.6667, 0.168, 0.0135], ["N", 0.8301, 0.5004, 0.014], ["N", 0.9938, 0.8309, 0.0147], ["N", 0.9981, 0.3312, 0.0145], ["Ga", 0.1663, 0.6658, 0.0575], ["Ga", 0.3332, 0.9992, 0.0575], ["Ga", 0.1662, 0.1658, 0.0567], ["Ga", 0.3335, 0.5009, 0.0561], ["Ga", 0.5, 0.8337, 0.0574], ["Ga", 0.4987, 0.333, 0.0562], ["Ga", 0.6673, 0.6665, 0.0563], ["Ga", 0.8342, 0.001, 0.0567], ["Ga", 0.6672, 0.1668, 0.0565], ["Ga", 0.8332, 0.5008, 0.0566], ["Ga", 0.9985, 0.833, 0.0568], ["Ga", 0.9995, 0.3328, 0.0569], ["N", 0.0, 0.5, 0.0706], ["N", 0.1667, 0.8333, 0.0706], ["N", 0.0, 0.0, 0.0706], ["N", 0.1667, 0.3333, 0.0706], ["N", 0.3333, 0.6667, 0.0706], ["N", 0.3333, 0.1667, 0.0706], ["N", 0.5, 0.5, 0.0706], ["N", 0.6667, 0.8333, 0.0706], ["N", 0.5, 0.0, 0.0706], ["N", 0.6667, 0.3333, 0.0706], ["N", 0.8333, 0.6667, 0.0706], ["N", 0.8333, 0.1667, 0.0706], ["Ga", 0.0, 0.5, 0.1133], ["Ga", 0.1667, 0.8333, 0.1133], ["Ga", 0.0, 0.0, 0.1133], ["Ga", 0.1667, 0.3333, 0.1133], ["Ga", 0.3333, 0.6667, 0.1133], ["Ga", 0.3333, 0.1667, 0.1133], ["Ga", 0.5, 0.5, 0.1133], ["Ga", 0.6667, 0.8333, 0.1133], ["Ga", 0.5, 0.0, 0.1133], ["Ga", 0.6667, 0.3333, 0.1133], ["Ga", 0.8333, 0.6667, 0.1133], ["Ga", 0.8333, 0.1667, 0.1133], ["N", 0.1667, 0.6667, 0.1273], ["N", 0.3333, 1.0, 0.1273], ["N", 0.1667, 0.1667, 0.1273], ["N", 0.3333, 0.5, 0.1273], ["N", 0.5, 0.8333, 0.1273], ["N", 0.5, 0.3333, 0.1273], ["N", 0.6667, 0.6667, 0.1273], ["N", 0.8333, 1.0, 0.1273], ["N", 0.6667, 0.1667, 0.1273], ["N", 0.8333, 0.5, 0.1273], ["N", 0.0, 0.8333, 0.1273], ["N", 1.0, 0.3333, 0.1273], ["Ga", 0.1667, 0.6667, 0.17], ["Ga", 0.3333, 1.0, 0.17], ["Ga", 0.1667, 0.1667, 0.17], ["Ga", 0.3333, 0.5, 0.17], ["Ga", 0.5, 0.8333, 0.17], ["Ga", 0.5, 0.3333, 0.17], ["Ga", 0.6667, 0.6667, 0.17], ["Ga", 0.8333, 1.0, 0.17], ["Ga", 0.6667, 0.1667, 0.17], ["Ga", 0.8333, 0.5, 0.17], ["Ga", 0.0, 0.8333, 0.17], ["Ga", 1.0, 0.3333, 0.17], ["N", 0.0, 0.5, 0.1839], ["N", 0.1667, 0.8333, 0.1839], ["N", 0.0, 0.0, 0.1839], ["N", 0.1667, 0.3333, 0.1839], ["N", 0.3333, 0.6667, 0.1839], ["N", 0.3333, 0.1667, 0.1839], ["N", 0.5, 0.5, 0.1839], ["N", 0.6667, 0.8333, 0.1839], ["N", 0.5, 0.0, 0.1839], ["N", 0.6667, 0.3333, 0.1839], ["N", 0.8333, 0.6667, 0.1839], ["N", 0.8333, 0.1667, 0.1839], ["Ga", 0.0, 0.5, 0.2266], ["Ga", 0.1667, 0.8333, 0.2266], ["Ga", 0.0, 0.0, 0.2266], ["Ga", 0.1667, 0.3333, 0.2266], ["Ga", 0.3333, 0.6667, 0.2266], ["Ga", 0.3333, 0.1667, 0.2266], ["Ga", 0.5, 0.5, 0.2266], ["Ga", 0.6667, 0.8333, 0.2266], ["Ga", 0.5, 0.0, 0.2266], ["Ga", 0.6667, 0.3333, 0.2266], ["Ga", 0.8333, 0.6667, 0.2266], ["Ga", 0.8333, 0.1667, 0.2266], ["N", 0.1667, 0.6667, 0.2406], ["N", 0.3333, 1.0, 0.2406], ["N", 0.1667, 0.1667, 0.2406], ["N", 0.3333, 0.5, 0.2406], ["N", 0.5, 0.8333, 0.2406], ["N", 0.5, 0.3333, 0.2406], ["N", 0.6667, 0.6667, 0.2406], ["N", 0.8333, 1.0, 0.2406], ["N", 0.6667, 0.1667, 0.2406], ["N", 0.8333, 0.5, 0.2406], ["N", 0.0, 0.8333, 0.2406], ["N", 1.0, 0.3333, 0.2406], ["H", 0.3333, 1.0, 0.2628], ["H", 0.1667, 0.1667, 0.2628], ["H", 0.3333, 0.5, 0.2628], ["H", 0.5, 0.8333, 0.2628], ["H", 0.6667, 0.6667, 0.2628], ["H", 0.6667, 0.1667, 0.2628], ["H", 0.8333, 0.5, 0.2628], ["H", 0.0, 0.8333, 0.2628], ["H", 1.0, 0.3333, 0.2628], ["O", 0.5849, 0.4803, 0.8221], ["N", 0.778, 0.3263, 0.8478], ["Hf", 0.5085, 0.1189, 0.7398], ["Hf", 0.8605, 0.7195, 0.7333], ["O", 0.3858, 0.5051, 0.7701], ["Hf", 0.8309, 0.9153, 0.7777], ["O", 0.162, 0.3238, 0.9611], ["La", 0.3242, 0.7092, 0.8695], ["O", 0.7368, 0.9476, 0.7435], ["O", 0.9438, 0.698, 0.8421], ["O", 0.1845, 0.5319, 0.6947], ["La", 0.2544, 0.7766, 0.6967], ["O", 0.9707, 0.9212, 0.7482], ["O", 0.1013, 0.4029, 0.7524], ["O", 0.6086, 0.2788, 0.6477], ["O", 0.4234, 0.2003, 0.7665], ["O", 0.0274, 0.0154, 0.6533], ["O", 0.5874, 0.244, 0.7042], ["O", 0.6605, 0.1492, 0.9128], ["Hf", 0.4646, 0.8992, 0.8108], ["O", 0.5248, 0.3318, 0.8817], ["O", 0.3284, 0.9066, 0.8466], ["O", 0.8406, 0.1763, 0.9581], ["O", 0.92, 0.5885, 0.7512], ["O", 0.292, 0.3373, 0.9072], ["Hf", 0.0203, 0.3599, 0.6746], ["O", 0.2053, 0.1268, 0.8526], ["Hf", 0.9164, 0.4027, 0.7497], ["Hf", 0.7276, 0.8658, 0.8778], ["La", 0.0265, 0.1464, 0.9286], ["O", 0.1339, 0.7742, 0.9082], ["O", 0.7362, 0.701, 0.7743], ["N", 0.6213, 0.9344, 0.8505], ["Hf", 0.0375, 0.1093, 0.8309], ["O", 0.1508, 0.8253, 0.6527], ["O", 0.5302, 0.9637, 0.7135], ["O", 0.3184, 0.1653, 0.6527], ["Hf", 0.9788, 0.8258, 0.6693], ["Hf", 0.5346, 0.6036, 0.7983], ["O", 0.5099, 0.5243, 0.956], ["O", 0.0222, 0.753, 0.705], ["O", 0.9807, 0.4853, 0.9607], ["La", 0.5035, 0.1046, 0.8734], ["O", 0.5744, 0.8061, 0.7903], ["Hf", 0.4544, 0.1239, 0.6733], ["Hf", 0.2997, 0.9296, 0.9374], ["O", 0.4625, 0.9712, 0.6528], ["N", 0.9744, 0.2344, 0.8553], ["Hf", 0.7953, 0.3125, 0.9374], ["La", 0.6644, 0.3353, 0.8003], ["Hf", 0.9842, 0.6421, 0.937], ["La", 0.2915, 0.5272, 0.9361], ["La", 0.0468, 0.6921, 0.8019], ["O", 0.6603, 0.8276, 0.6539], ["La", 0.7639, 0.4403, 0.6796], ["Hf", 0.1802, 0.2057, 0.6778], ["Hf", 0.2983, 0.5141, 0.7271], ["O", 0.8225, 0.6623, 0.6504], ["La", 0.1747, 0.4711, 0.8015], ["N", 0.1707, 0.3373, 0.6517], ["Hf", 0.7717, 0.1386, 0.836], ["O", 0.9767, 0.4889, 0.651], ["O", 0.4243, 0.8976, 0.9073], ["O", 0.6617, 0.8434, 0.9612], ["O", 0.8276, 0.8277, 0.6964], ["O", 0.7873, 0.9942, 0.9101], ["O", 0.8418, 0.1898, 0.6532], ["O", 0.4711, 0.9606, 0.7691], ["N", 0.8303, 0.6665, 0.9557], ["O", 0.8571, 0.084, 0.8032], ["O", 0.8894, 0.3602, 0.7066], ["Hf", 0.6211, 0.6623, 0.6817], ["O", 0.2786, 0.7311, 0.8032], ["O", 0.4924, 0.9997, 0.9604], ["O", 0.302, 0.6987, 0.7412], ["O", 0.7002, 0.5697, 0.7096], ["O", 0.3293, 0.0319, 0.7099], ["O", 0.9949, 0.9969, 0.9595], ["O", 0.012, 0.9604, 0.8022], ["O", 0.3348, 0.7155, 0.9612], ["O", 0.548, 0.7514, 0.9085], ["O", 0.3116, 0.1048, 0.9611], ["La", 0.751, 0.52, 0.8678], ["O", 0.103, 0.564, 0.8428], ["Hf", 0.6782, 0.6951, 0.9386], ["La", 0.1117, 0.8961, 0.8689], ["N", 0.8837, 0.4692, 0.9058], ["O", 0.7417, 0.6964, 0.8964], ["O", 0.0054, 0.182, 0.6973], ["O", 0.4013, 0.5794, 0.8322], ["La", 0.77, 0.017, 0.6912], ["Hf", 0.5996, 0.9477, 0.931], ["Hf", 0.5191, 0.8268, 0.7438], ["O", 0.9376, 0.4445, 0.7937], ["O", 0.1838, 0.2634, 0.8044], ["O", 0.712, 0.2553, 0.7568], ["O", 0.1357, 0.8019, 0.9631], ["N", 0.4954, 0.6729, 0.7123], ["Hf", 0.9817, 0.414, 0.87], ["O", 0.5758, 0.1126, 0.8178], ["O", 0.5176, 0.5119, 0.6532], ["O", 0.919, 0.9441, 0.8613], ["La", 0.3508, 0.36, 0.8596], ["La", 0.4444, 0.2908, 0.9319], ["La", 0.2104, 0.171, 0.7597], ["O", 0.2772, 0.3158, 0.7156], ["O", 0.1712, 0.5073, 0.8938], ["O", 0.6581, 0.3349, 0.9598], ["O", 0.3102, 0.0599, 0.9053]]}, "structure_after_r2scan": {"lattice_angstrom": [[9.567, 5.524, 0.0], [-9.567, 5.524, 0.0], [0.0, 0.0, 45.84]], "sites_fractional": [["Ga", 0.9995, 0.5005, 0.6109], ["Ga", 0.1721, 0.8381, 0.6122], ["Ga", 0.0062, 0.0089, 0.6122], ["Ga", 0.1705, 0.337, 0.6113], ["Ga", 0.3355, 0.6667, 0.6048], ["Ga", 0.3344, 0.1705, 0.6114], ["Ga", 0.5052, 0.5027, 0.6144], ["Ga", 0.6716, 0.8353, 0.6143], ["Ga", 0.5004, 0.9994, 0.6132], ["Ga", 0.6604, 0.3269, 0.609], ["Ga", 0.8318, 0.6665, 0.61], ["Ga", 0.838, 0.1741, 0.6139], ["N", 0.1687, 0.6695, 0.5978], ["N", 0.3365, 0.0037, 0.598], ["N", 0.1697, 0.1698, 0.5971], ["N", 0.3401, 0.503, 0.5975], ["N", 0.5039, 0.8351, 0.5987], ["N", 0.4977, 0.3366, 0.5971], ["N", 0.6675, 0.67, 0.5978], ["N", 0.8365, 0.0043, 0.5996], ["N", 0.6675, 0.162, 0.5976], ["N", 0.8308, 0.4983, 0.5976], ["N", 0.0025, 0.837, 0.5986], ["N", 0.0033, 0.3367, 0.5971], ["Ga", 0.1654, 0.6671, 0.5547], ["Ga", 0.3342, 0.001, 0.5557], ["Ga", 0.167, 0.1667, 0.5552], ["Ga", 0.3346, 0.4985, 0.5549], ["Ga", 0.5029, 0.8358, 0.5553], ["Ga", 0.499, 0.3341, 0.5552], ["Ga", 0.666, 0.667, 0.5558], ["Ga", 0.8339, 0.001, 0.5565], ["Ga", 0.6673, 0.1654, 0.5555], ["Ga", 0.8327, 0.4997, 0.5551], ["Ga", 0.0004, 0.8345, 0.5558], ["Ga", 0.9998, 0.3328, 0.5554], ["N", 0.0, 0.5, 0.5415], ["N", 0.1667, 0.8333, 0.5415], ["N", 0.0, 0.0, 0.5415], ["N", 0.1667, 0.3333, 0.5415], ["N", 0.3333, 0.6667, 0.5415], ["N", 0.3333, 0.1667, 0.5415], ["N", 0.5, 0.5, 0.5415], ["N", 0.6667, 0.8333, 0.5415], ["N", 0.5, 0.0, 0.5415], ["N", 0.6667, 0.3333, 0.5415], ["N", 0.8333, 0.6667, 0.5415], ["N", 0.8333, 0.1667, 0.5415], ["Ga", 0.0, 0.5, 0.4988], ["Ga", 0.1667, 0.8333, 0.4988], ["Ga", 0.0, 0.0, 0.4988], ["Ga", 0.1667, 0.3333, 0.4988], ["Ga", 0.3333, 0.6667, 0.4988], ["Ga", 0.3333, 0.1667, 0.4988], ["Ga", 0.5, 0.5, 0.4988], ["Ga", 0.6667, 0.8333, 0.4988], ["Ga", 0.5, 0.0, 0.4988], ["Ga", 0.6667, 0.3333, 0.4988], ["Ga", 0.8333, 0.6667, 0.4988], ["Ga", 0.8333, 0.1667, 0.4988], ["N", 0.1667, 0.6667, 0.4848], ["N", 0.3333, 1.0, 0.4848], ["N", 0.1667, 0.1667, 0.4848], ["N", 0.3333, 0.5, 0.4848], ["N", 0.5, 0.8333, 0.4848], ["N", 0.5, 0.3333, 0.4848], ["N", 0.6667, 0.6667, 0.4848], ["N", 0.8333, 1.0, 0.4848], ["N", 0.6667, 0.1667, 0.4848], ["N", 0.8333, 0.5, 0.4848], ["N", 0.0, 0.8333, 0.4848], ["N", 1.0, 0.3333, 0.4848], ["Ga", 0.1667, 0.6667, 0.4421], ["Ga", 0.3333, 1.0, 0.4421], ["Ga", 0.1667, 0.1667, 0.4421], ["Ga", 0.3333, 0.5, 0.4421], ["Ga", 0.5, 0.8333, 0.4421], ["Ga", 0.5, 0.3333, 0.4421], ["Ga", 0.6667, 0.6667, 0.4421], ["Ga", 0.8333, 1.0, 0.4421], ["Ga", 0.6667, 0.1667, 0.4421], ["Ga", 0.8333, 0.5, 0.4421], ["Ga", 0.0, 0.8333, 0.4421], ["Ga", 1.0, 0.3333, 0.4421], ["N", 0.0, 0.5, 0.4281], ["N", 0.1667, 0.8333, 0.4281], ["N", 0.0, 0.0, 0.4281], ["N", 0.1667, 0.3333, 0.4281], ["N", 0.3333, 0.6667, 0.4281], ["N", 0.3333, 0.1667, 0.4281], ["N", 0.5, 0.5, 0.4281], ["N", 0.6667, 0.8333, 0.4281], ["N", 0.5, 0.0, 0.4281], ["N", 0.6667, 0.3333, 0.4281], ["N", 0.8333, 0.6667, 0.4281], ["N", 0.8333, 0.1667, 0.4281], ["Ga", 0.0, 0.5, 0.3855], ["Ga", 0.1667, 0.8333, 0.3855], ["Ga", 0.0, 0.0, 0.3855], ["Ga", 0.1667, 0.3333, 0.3855], ["Ga", 0.3333, 0.6667, 0.3855], ["Ga", 0.3333, 0.1667, 0.3855], ["Ga", 0.5, 0.5, 0.3855], ["Ga", 0.6667, 0.8333, 0.3855], ["Ga", 0.5, 0.0, 0.3855], ["Ga", 0.6667, 0.3333, 0.3855], ["Ga", 0.8333, 0.6667, 0.3855], ["Ga", 0.8333, 0.1667, 0.3855], ["N", 0.1667, 0.6667, 0.3715], ["N", 0.3333, 1.0, 0.3715], ["N", 0.1667, 0.1667, 0.3715], ["N", 0.3333, 0.5, 0.3715], ["N", 0.5, 0.8333, 0.3715], ["N", 0.5, 0.3333, 0.3715], ["N", 0.6667, 0.6667, 0.3715], ["N", 0.8333, 1.0, 0.3715], ["N", 0.6667, 0.1667, 0.3715], ["N", 0.8333, 0.5, 0.3715], ["N", 0.0, 0.8333, 0.3715], ["N", 1.0, 0.3333, 0.3715], ["H", 0.3333, 1.0, 0.3492], ["H", 0.1667, 0.1667, 0.3492], ["H", 0.3333, 0.5, 0.3492], ["H", 0.5, 0.8333, 0.3492], ["H", 0.6667, 0.6667, 0.3492], ["H", 0.6667, 0.1667, 0.3492], ["H", 0.8333, 0.5, 0.3492], ["H", 0.0, 0.8333, 0.3492], ["H", 1.0, 0.3333, 0.3492], ["Ga", 0.9985, 0.4962, 0.0022], ["Ga", 0.1606, 0.8271, 0.0033], ["Ga", 0.9987, 0.9957, 0.9988], ["Ga", 0.1631, 0.3285, 0.0006], ["Ga", 0.3327, 0.6761, 0.9999], ["Ga", 0.3255, 0.1524, 0.0002], ["Ga", 0.5004, 0.5022, 0.999], ["Ga", 0.6669, 0.8357, 0.0019], ["Ga", 0.4997, 0.9994, 0.0013], ["Ga", 0.6662, 0.3338, 0.0008], ["Ga", 0.8353, 0.6661, 0.9981], ["Ga", 0.8346, 0.1649, 0.9994], ["N", 0.1633, 0.6618, 0.0158], ["N", 0.3315, 0.9927, 0.0156], ["N", 0.1656, 0.1629, 0.0141], ["N", 0.3333, 0.5027, 0.0122], ["N", 0.5014, 0.835, 0.0152], ["N", 0.4943, 0.3303, 0.0121], ["N", 0.6668, 0.6658, 0.0133], ["N", 0.8347, 0.0007, 0.0141], ["N", 0.6676, 0.1671, 0.0138], ["N", 0.8315, 0.4995, 0.0145], ["N", 0.9958, 0.8311, 0.0149], ["N", 0.9983, 0.3297, 0.0147], ["Ga", 0.1665, 0.6658, 0.0574], ["Ga", 0.3334, 0.9992, 0.0574], ["Ga", 0.1661, 0.1657, 0.0564], ["Ga", 0.3335, 0.5007, 0.0557], ["Ga", 0.5, 0.8335, 0.0571], ["Ga", 0.4989, 0.333, 0.0559], ["Ga", 0.6673, 0.6664, 0.0562], ["Ga", 0.8343, 0.0008, 0.0565], ["Ga", 0.6673, 0.1667, 0.0564], ["Ga", 0.8332, 0.5008, 0.0567], ["Ga", 0.9986, 0.8331, 0.0568], ["Ga", 0.9996, 0.3326, 0.0569], ["N", 0.0, 0.5, 0.0706], ["N", 0.1667, 0.8333, 0.0706], ["N", 0.0, 0.0, 0.0706], ["N", 0.1667, 0.3333, 0.0706], ["N", 0.3333, 0.6667, 0.0706], ["N", 0.3333, 0.1667, 0.0706], ["N", 0.5, 0.5, 0.0706], ["N", 0.6667, 0.8333, 0.0706], ["N", 0.5, 0.0, 0.0706], ["N", 0.6667, 0.3333, 0.0706], ["N", 0.8333, 0.6667, 0.0706], ["N", 0.8333, 0.1667, 0.0706], ["Ga", 0.0, 0.5, 0.1133], ["Ga", 0.1667, 0.8333, 0.1133], ["Ga", 0.0, 0.0, 0.1133], ["Ga", 0.1667, 0.3333, 0.1133], ["Ga", 0.3333, 0.6667, 0.1133], ["Ga", 0.3333, 0.1667, 0.1133], ["Ga", 0.5, 0.5, 0.1133], ["Ga", 0.6667, 0.8333, 0.1133], ["Ga", 0.5, 0.0, 0.1133], ["Ga", 0.6667, 0.3333, 0.1133], ["Ga", 0.8333, 0.6667, 0.1133], ["Ga", 0.8333, 0.1667, 0.1133], ["N", 0.1667, 0.6667, 0.1273], ["N", 0.3333, 1.0, 0.1273], ["N", 0.1667, 0.1667, 0.1273], ["N", 0.3333, 0.5, 0.1273], ["N", 0.5, 0.8333, 0.1273], ["N", 0.5, 0.3333, 0.1273], ["N", 0.6667, 0.6667, 0.1273], ["N", 0.8333, 1.0, 0.1273], ["N", 0.6667, 0.1667, 0.1273], ["N", 0.8333, 0.5, 0.1273], ["N", 0.0, 0.8333, 0.1273], ["N", 1.0, 0.3333, 0.1273], ["Ga", 0.1667, 0.6667, 0.17], ["Ga", 0.3333, 1.0, 0.17], ["Ga", 0.1667, 0.1667, 0.17], ["Ga", 0.3333, 0.5, 0.17], ["Ga", 0.5, 0.8333, 0.17], ["Ga", 0.5, 0.3333, 0.17], ["Ga", 0.6667, 0.6667, 0.17], ["Ga", 0.8333, 1.0, 0.17], ["Ga", 0.6667, 0.1667, 0.17], ["Ga", 0.8333, 0.5, 0.17], ["Ga", 0.0, 0.8333, 0.17], ["Ga", 1.0, 0.3333, 0.17], ["N", 0.0, 0.5, 0.1839], ["N", 0.1667, 0.8333, 0.1839], ["N", 0.0, 0.0, 0.1839], ["N", 0.1667, 0.3333, 0.1839], ["N", 0.3333, 0.6667, 0.1839], ["N", 0.3333, 0.1667, 0.1839], ["N", 0.5, 0.5, 0.1839], ["N", 0.6667, 0.8333, 0.1839], ["N", 0.5, 0.0, 0.1839], ["N", 0.6667, 0.3333, 0.1839], ["N", 0.8333, 0.6667, 0.1839], ["N", 0.8333, 0.1667, 0.1839], ["Ga", 0.0, 0.5, 0.2266], ["Ga", 0.1667, 0.8333, 0.2266], ["Ga", 0.0, 0.0, 0.2266], ["Ga", 0.1667, 0.3333, 0.2266], ["Ga", 0.3333, 0.6667, 0.2266], ["Ga", 0.3333, 0.1667, 0.2266], ["Ga", 0.5, 0.5, 0.2266], ["Ga", 0.6667, 0.8333, 0.2266], ["Ga", 0.5, 0.0, 0.2266], ["Ga", 0.6667, 0.3333, 0.2266], ["Ga", 0.8333, 0.6667, 0.2266], ["Ga", 0.8333, 0.1667, 0.2266], ["N", 0.1667, 0.6667, 0.2406], ["N", 0.3333, 1.0, 0.2406], ["N", 0.1667, 0.1667, 0.2406], ["N", 0.3333, 0.5, 0.2406], ["N", 0.5, 0.8333, 0.2406], ["N", 0.5, 0.3333, 0.2406], ["N", 0.6667, 0.6667, 0.2406], ["N", 0.8333, 1.0, 0.2406], ["N", 0.6667, 0.1667, 0.2406], ["N", 0.8333, 0.5, 0.2406], ["N", 0.0, 0.8333, 0.2406], ["N", 1.0, 0.3333, 0.2406], ["H", 0.3333, 1.0, 0.2628], ["H", 0.1667, 0.1667, 0.2628], ["H", 0.3333, 0.5, 0.2628], ["H", 0.5, 0.8333, 0.2628], ["H", 0.6667, 0.6667, 0.2628], ["H", 0.6667, 0.1667, 0.2628], ["H", 0.8333, 0.5, 0.2628], ["H", 0.0, 0.8333, 0.2628], ["H", 1.0, 0.3333, 0.2628], ["O", 0.6119, 0.4893, 0.8207], ["N", 0.796, 0.3294, 0.8488], ["Hf", 0.5406, 0.1326, 0.7394], ["Hf", 0.8827, 0.7296, 0.7338], ["O", 0.4015, 0.4961, 0.7691], ["Hf", 0.8505, 0.9182, 0.7785], ["O", 0.1555, 0.3215, 0.9608], ["La", 0.3512, 0.7168, 0.8679], ["O", 0.7621, 0.957, 0.7434], ["O", 0.96, 0.6957, 0.8444], ["O", 0.2114, 0.5491, 0.693], ["La", 0.2755, 0.7927, 0.6969], ["O", 0.9947, 0.9271, 0.7507], ["O", 0.1276, 0.4209, 0.7515], ["O", 0.621, 0.289, 0.6473], ["O", 0.4649, 0.2212, 0.7668], ["O", 0.0383, 0.0236, 0.6533], ["O", 0.6128, 0.2534, 0.7033], ["O", 0.6609, 0.1518, 0.9133], ["Hf", 0.4847, 0.9039, 0.8095], ["O", 0.5334, 0.3367, 0.882], ["O", 0.3466, 0.9103, 0.8452], ["O", 0.8343, 0.1681, 0.9586], ["O", 0.9482, 0.6049, 0.7521], ["O", 0.2919, 0.3227, 0.909], ["Hf", 0.0422, 0.3767, 0.6746], ["O", 0.2278, 0.1312, 0.8513], ["Hf", 0.9436, 0.4196, 0.7496], ["Hf", 0.7456, 0.8701, 0.8787], ["La", 0.0394, 0.1416, 0.9268], ["O", 0.1413, 0.7755, 0.9091], ["O", 0.7526, 0.7036, 0.7728], ["N", 0.6418, 0.9373, 0.8506], ["Hf", 0.0539, 0.1083, 0.8309], ["O", 0.1641, 0.8339, 0.652], ["O", 0.5586, 0.9772, 0.7129], ["O", 0.3301, 0.17, 0.6525], ["Hf", 0.995, 0.8349, 0.6693], ["Hf", 0.553, 0.6039, 0.7969], ["O", 0.5149, 0.5217, 0.9561], ["O", 0.0446, 0.7666, 0.7047], ["O", 0.9823, 0.4847, 0.9617], ["La", 0.5156, 0.11, 0.8718], ["O", 0.5932, 0.8083, 0.7897], ["Hf", 0.4725, 0.1361, 0.6734], ["Hf", 0.3051, 0.9248, 0.9372], ["O", 0.4741, 0.9796, 0.6531], ["N", 0.9998, 0.2446, 0.8541], ["Hf", 0.8034, 0.3111, 0.9375], ["La", 0.6906, 0.3434, 0.8], ["Hf", 0.9899, 0.6415, 0.9374], ["La", 0.2983, 0.5223, 0.9358], ["La", 0.0669, 0.7035, 0.8032], ["O", 0.6776, 0.8363, 0.6542], ["La", 0.7828, 0.4498, 0.6789], ["Hf", 0.1976, 0.2175, 0.6771], ["Hf", 0.3226, 0.5307, 0.7259], ["O", 0.8365, 0.6721, 0.6506], ["La", 0.1927, 0.4736, 0.8017], ["N", 0.1892, 0.3492, 0.6511], ["Hf", 0.7921, 0.1432, 0.8362], ["O", 0.9952, 0.5008, 0.6504], ["O", 0.4326, 0.8952, 0.9072], ["O", 0.6637, 0.8394, 0.9613], ["O", 0.8482, 0.8384, 0.697], ["O", 0.7962, 0.0012, 0.9105], ["O", 0.8583, 0.2031, 0.6533], ["O", 0.4958, 0.9711, 0.7684], ["N", 0.8342, 0.664, 0.9565], ["O", 0.8779, 0.0872, 0.8036], ["O", 0.9165, 0.3836, 0.7064], ["Hf", 0.642, 0.6704, 0.6819], ["O", 0.299, 0.7361, 0.8016], ["O", 0.4964, 0.9947, 0.9608], ["O", 0.329, 0.7132, 0.7398], ["O", 0.7243, 0.5792, 0.7093], ["O", 0.3545, 0.0481, 0.7106], ["O", 0.996, 0.9927, 0.9594], ["O", 0.0057, 0.9354, 0.8079], ["O", 0.3321, 0.7086, 0.9608], ["O", 0.5631, 0.7546, 0.9078], ["O", 0.3165, 0.1017, 0.9614], ["La", 0.7637, 0.5211, 0.8681], ["O", 0.125, 0.572, 0.8422], ["Hf", 0.6854, 0.6942, 0.9386], ["La", 0.1278, 0.8992, 0.8692], ["N", 0.9025, 0.47, 0.9061], ["O", 0.7582, 0.6993, 0.8972], ["O", 0.0269, 0.1994, 0.6972], ["O", 0.4209, 0.5807, 0.8311], ["La", 0.7925, 0.0276, 0.6911], ["Hf", 0.6083, 0.9506, 0.9308], ["Hf", 0.5478, 0.8404, 0.7432], ["O", 0.9579, 0.4513, 0.7936], ["O", 0.1968, 0.2597, 0.8035], ["O", 0.7411, 0.2652, 0.7559], ["O", 0.1404, 0.8007, 0.9638], ["N", 0.5234, 0.6834, 0.7134], ["Hf", 0.003, 0.4214, 0.8693], ["O", 0.5999, 0.1173, 0.8177], ["O", 0.5316, 0.5204, 0.6535], ["O", 0.9474, 0.9629, 0.867], ["La", 0.3554, 0.3626, 0.861], ["La", 0.455, 0.2843, 0.9316], ["La", 0.2597, 0.2099, 0.7584], ["O", 0.3026, 0.3333, 0.7134], ["O", 0.2017, 0.5076, 0.8909], ["O", 0.6677, 0.3357, 0.9601], ["O", 0.3214, 0.0589, 0.9054]]}, "definitions": "The barrier for holes is the channel's valence edge less the insulator's, and that for electrons is the insulator's conduction edge less the channel's. By our own rule, the glass's valence edge passes over one filled level for every 20 anions, which in oxides usually puts it 0.2 to 0.7 eV under the highest, and with nitrogen can put it further. Its conduction edge passes over up to as many empty levels that are spread over fewer than ten atoms.", "run_times": ["r²SCAN and HSE06 on the channel's crystal (4 atoms): 11 s on 16 vCPUs (Intel Xeon).", "melt, quench and vibrations of the glass with PET-MAD, 6 runs (95 atoms): 2,082 to 2,188 s each on 4 vCPUs (AMD EPYC).", "r²SCAN relaxation of the glass in the DFT code, 6 runs (95 atoms): 188 to 1,425 s each on 16 vCPUs (AMD EPYC, Intel Xeon).", "levels of the glass in the DFT code, once with HSE06 and twice with dielectric-dependent PBE0, 6 runs (95 atoms): 432 to 1,003 s each on 16 vCPUs (AMD EPYC, Intel Xeon).", "melt and quench of the insulator on the channel with PET-MAD, 10 runs (277 atoms): 626 to 1,708 s each on 16 vCPUs (AMD EPYC, Intel Xeon).", "r²SCAN relaxation of the stack in the DFT code, 10 runs (367 atoms): 410 to 1,575 s each on 16 vCPUs (AMD EPYC, Intel Xeon)."]}